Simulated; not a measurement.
{"formula": "CdAl4Sb4S", "space_group": "R3m", "property": "relaxed structure and formation energy", "method": {"name": "r²SCAN+rVV10", "program": "dft", "known_error": "On compounds with a large volume per atom in our tests, it missed measured formation enthalpies by 0.06 eV per atom and volumes by 1.7% on average. Its competing phases and elements may have used one too. Put on one zero, their energies agreed within 0.13 meV per atom in nine of ten, but about one magnetic run in fifty ended in another state."}, "notes": ["A learned potential took the relaxation's first steps, and DFT finished it. No distortion of lower symmetry was looked for, except any that an order of spins or orbitals brings, so the crystal may be unstable against one.", "The values with spin–orbit coupling rest on a further run, with no atom moved. All the others leave it out.", "The hull is built from a list of measured and predicted phases of these elements, in the same method. Most of those were relaxed by a learned potential and then loosely by DFT, which in a few left the potential's cell as it was.", "A label such as Al1 counts that element's sites, in the structure's order.", "The formation energy is relative to hcp Cd, fcc Al, rhombohedral Sb and orthorhombic S₈.", "Our list of phases has no other structure of this formula, so none was compared.", "Without spin–orbit coupling, a narrow gap in r²SCAN+rVV10 of a compound of Sb, Te, Hg or Tl can be too wide as well as too narrow.", "With spin–orbit coupling a gap in r²SCAN+rVV10 is usually too narrow, so it needn't be nearer the real one than the gap without."], "values": {"formation_energy_eV_per_atom": -0.363, "energy_above_hull_meV_per_atom": 16, "cohesive_energy_eV_per_atom": 3.42, "band_gap_eV": 0.99, "gap_is_direct": true, "least_direct_gap_eV": 0.99, "density_g_per_cm3": 4.33, "volume_Å3_per_atom": 28.36, "magnetic_order": "none", "formation_energy_with_spin_orbit_eV_per_atom": -0.362, "band_gap_with_spin_orbit_eV": 0.79, "least_direct_gap_with_spin_orbit_eV": 0.79, "dimensions_of_bonding": 3, "is_polar": true, "nearest_neighbours_Å": {"Al–S": 2.27, "Al–Sb": 2.65, "Cd–S": 2.65}, "neighbours": {"Cd": "3 S at 2.65 Å and 1 Sb at 2.76 Å [CdS₃Sb tetrahedron]", "Al1, Al3 and Al4": "4 Sb at 2.65 to 2.67 Å [tetrahedron]", "Al2": "1 S at 2.27 Å and 3 Sb at 2.65 Å [AlSSb₃ tetrahedron]", "Sb1, Sb2 and Sb3": "4 Al at 2.65 to 2.67 Å [tetrahedron]", "Sb4": "3 Al at 2.65 Å and 1 Cd at 2.76 Å", "S": "1 Al at 2.27 Å and 3 Cd at 2.65 Å [SAlCd₃ tetrahedron]"}, "lowest_mixture_of_other_formulas": [{"formula": "AlSb", "space_group": "F-43m", "share_of_atoms": 0.667, "formation_energy_eV_per_atom": -0.238, "structure_is_from": "the Materials Project"}, {"formula": "Al2S3", "space_group": "I4_1/amd", "share_of_atoms": 0.167, "formation_energy_eV_per_atom": -1.26, "structure_is_from": "the Materials Project"}, {"formula": "CdSb", "space_group": "Pbca", "share_of_atoms": 0.133, "formation_energy_eV_per_atom": -0.082, "structure_is_from": "the Materials Project"}, {"formula": "Cd", "share_of_atoms": 0.033}], "energy_above_that_mixture_meV_per_atom": 16}, "structure": {"cell": {"a": 4.325, "c": 52.529}, "sites": [["Cd", "3a", 0, 0, 0], ["Al", "3a", 0, 0, 0.1961], ["Al", "3a", 0, 0, 0.3936], ["Al", "3a", 0, 0, 0.5973], ["Al", "3a", 0, 0, 0.7948], ["Sb", "3a", 0, 0, 0.1452], ["Sb", "3a", 0, 0, 0.5465], ["Sb", "3a", 0, 0, 0.744], ["Sb", "3a", 0, 0, 0.9475], ["S", "3a", 0, 0, 0.3504]], "relaxed_in": "r²SCAN+rVV10", "before_relaxation": {"source": "a calculated one, made by putting other elements into a structure from the Materials Project or the Crystallography Open Database and relaxing it with the learned potential PET-OMat", "space_group": "R3m", "cell": {"a": 4.375, "c": 53.273}, "sites": [["Cd", "3a", 0, 0, 0], ["Al", "3a", 0, 0, 0.1962], ["Al", "3a", 0, 0, 0.3937], ["Al", "3a", 0, 0, 0.5972], ["Al", "3a", 0, 0, 0.7949], ["Sb", "3a", 0, 0, 0.1454], ["Sb", "3a", 0, 0, 0.5465], ["Sb", "3a", 0, 0, 0.7441], ["Sb", "3a", 0, 0, 0.9475], ["S", "3a", 0, 0, 0.3507]]}}, "notes_on_the_results": {"notes": ["Through its 3 S, Cd shares corners with 6 Cd (Cd–S–Cd 109°). That count leaves out Al and Sb.", "No moments survive from a start with parallel spins.", "The band gap is direct, at Γ."]}, "run_times": {"relaxation_and_ground_state": ["r²SCAN+rVV10 single point, 4 runs (10 atoms): from 6 s (49 k-points) to 12 s (200 k-points) on 4 vCPUs (AMD EPYC), summing to 37 s.", "r²SCAN+rVV10 relaxation (10 atoms, 49 k-points, 5 steps): 12 s on 4 vCPUs (AMD EPYC).", "r²SCAN+rVV10 relaxation (10 atoms, 100 k-points, 2 steps): 4 s on 16 vCPUs (AMD EPYC).", "r²SCAN+rVV10 single point with band energies (10 atoms, 100 k-points, bands at 55 k-points): 8 s on 16 vCPUs (AMD EPYC).", "r²SCAN+rVV10 single point with band energies (10 atoms, 100 k-points, bands at 8 k-points): 8 s on 4 vCPUs (AMD EPYC).", "r²SCAN+rVV10+SOC single point with band energies, 2 runs (10 atoms, 49 k-points): 10 s (bands at 10 k-points) and 12 s (with a search for the band edges over many further k-points) on 16 vCPUs (AMD EPYC).", "Together these used 13 vCPU-minutes."]}}